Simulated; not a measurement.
{"property": "migration barrier of a dopant or an impurity", "host": "BN", "host_structure": "hexagonal", "guest": "V", "defect": "interstitial V", "charge": 2, "unpaired_electrons": 3, "choice_of_charge": "A rough first look in r²SCAN tried the charges +5, +4, +3 and +2, and set aside +5, +4 and +3, for which it had no lowest form that held its carriers. This one was taken as the only one left. It needn't be the stable one at a given Fermi level.", "definition": "The highest point of the lowest path that was found on which the guest can travel without end in at least one direction, counted from the defect's lowest form (a form is a relaxed local minimum), at a fixed charge and spin. As for diffusion in equilibrium, the path needn't pass through that form, though a guest that starts there has to get out of it first. The guest may take a host atom's site while that atom stays beside it (within 3.3 Å for the lowest form, unless the path has a lower one, and about 4.7 Å on the way, or 0.3 Å more in the larger cell). It leaves out the energy to form the defect, and any trapping at others.", "method": "Plane-wave PAW DFT in our DFT code, on the host's measured lattice (Wyckoff, Crystal Structures, volume 1, 1963), with the supercell fixed and all atoms free, but for one far atom in each layer, whose two coordinates along the layer were fixed to keep the layers in register. Forms were relaxed from many starts and joined by climbing-image elastic bands, in r²SCAN at 420 eV, in 128 sites with one mean-value k-point. The search then went on from its low forms and hops in 432 sites with the Γ point. In all it took 165 relaxations and 136 bands in r²SCAN. r²SCAN's barrier is from single points on the deciding structures, at 520 eV with one mean-value k-point. HSE06's adds to each of those the change from r²SCAN to HSE06 in the 128-site cell, where both relaxed the forms and the bands. HSE06 had no search of its own. The number of unpaired electrons was held, and a path on which it changes could be lower. A charged cell has a uniform background, and no correction, which would nearly cancel in a barrier. There is no zero-point, thermal, spin–orbit or added dispersion term.", "known_errors": "Against measured barriers of interstitials, r²SCAN missed 13 in covalent semiconductors, mostly silicon, by 0.11 eV on average (at worst 0.75 too low); 5 of H, Li and He in TiO₂, SnO₂ and In₂O₃ by 0.42 eV on average (at worst 1.15 too low); and 10 loosely measured ones, most in nitrides, by 0.43 eV on average (at worst 1.15 too low). HSE06 did about as well. None was of a halogen or in HfO₂, ZrO₂ or Al₂O₃, and a measured barrier can include trapping or be along a harder direction. The search can miss a lower form or path. A second one, with other random starts and twice the effort, moved 3 of 97 barriers by over 0.1 eV. VASP, on the same structures, came within 0.02 eV of 18 r²SCAN barriers of closed-shell defects in hosts with a gap, on average, and 0.11 at worst.", "migration_barrier_eV": {"r2SCAN": 1.5, "HSE06": 1.52}, "r2SCAN_barrier_is_for_travel": "within the (0 0 1) plane", "directions": {"about": "These are r²SCAN's as relaxed, and those by extent count from form A. Directions and planes are in the conventional cell, and stand for their equivalents, which together may span more dimensions than one path does. All but the lowest had a lighter search, and so are upper bounds.", "r2SCAN_barriers_by_extent_of_travel_eV": {"within the (0 0 1) plane": 1.5}}, "path": {"about": "Structures and energies here are r²SCAN's as relaxed, before the final single points, and energies count from form A. A letter stands for all of a form's copies by symmetry, and a hop may be taken either way. Up to five of the lowest forms are listed, with those on the path. Other atoms than those named may lie well off their sites.", "forms": {"A": {"r2SCAN_energy_eV": 0.0, "is": "V between the sites. Nearest to the guest are 6 N at 2.25 Å and at least 6 B at 2.39 Å."}, "B": {"r2SCAN_energy_eV": 1.38, "is": "V between the sites. Nearest to the guest are 2 N at 2.15 Å, 2 B at 2.20 Å and 4 N at 2.55 to 2.56 Å."}, "C": {"r2SCAN_energy_eV": 1.52, "is": "V between the sites. Nearest to the guest are 4 N at 2.16 to 2.17 Å, 1 B at 2.22 Å and 3 B at 2.65 to 2.67 Å."}, "D": {"r2SCAN_energy_eV": 6.75, "is": "V between the sites, with a displaced B atom 3.1 Å from it. Nearest to the guest are 4 N at 1.88 to 2.21 Å."}, "E": {"r2SCAN_energy_eV": 6.82, "is": "V between the sites, with a displaced B atom 3.1 Å from it. Nearest to the guest are 4 N at 1.84 to 2.19 Å."}}, "hops": [{"hop": 1, "between": ["B", "B"], "largest_moves": "V by 1.2 Å", "r2SCAN_energies_along_it_eV": [1.38, 1.43, 1.5, 1.42, 1.4], "is_the_highest": true, "its_moments_or_occupations_change_on_the_way": true}], "a_sequence_of_hops_that_repeats": [1], "at_the_highest_saddle": "Nearest to the guest are 1 B at 2.12 Å, 3 N at 2.13 to 2.20 Å, 1 N at 2.43 Å and 2 B at 2.50 Å.", "r2SCAN_top_of_the_lowest_path_found_that_passes_through_A_as_relaxed_eV": 1.51, "in_HSE06": "Its value is from another path than this one, which comes close in r²SCAN."}, "other_spins_with_energies_over_this_lowest_form": [{"unpaired_electrons": 1, "lowest_form_eV": {"r2SCAN_in_the_smaller_cell": 0.87}, "top_of_its_path_eV": {"r2SCAN_in_the_smaller_cell": 2.29}}], "r2SCAN_as_relaxed_by_sites_in_the_supercell_eV": {"128": 1.49, "432": 1.5, "128, for the larger cell's form and saddle": 1.49}, "structures": {"about": "The cells are the host's measured ones. The atoms are those within 4.5 Å of the guest, in Å from it, as r²SCAN relaxed them. The saddle needn't lie beside the lowest form.", "space_group": "P6_3/mmc (194)", "conventional_cell_ang": [[2.504, 0.0, 0.0], [-1.252, 2.169, 0.0], [0.0, 0.0, 6.661]], "supercell_ang": [[15.024, 0.0, 0.0], [-7.512, 13.011, 0.0], [0.0, 0.0, 19.983]], "lowest_form": ["V 0.00 0.00 0.00", "N -1.24 0.72 -1.74", "N 0.00 1.43 1.74", "N 1.24 0.72 -1.74", "N 1.24 -0.72 1.74", "N 0.00 -1.43 -1.74", "N -1.24 -0.72 1.74", "B 0.00 1.49 -1.87", "B -1.29 0.74 1.87", "B 0.00 -1.49 1.87", "B 1.29 0.74 1.87", "B -1.29 -0.74 -1.87", "B 1.29 -0.74 -1.87", "B -2.53 1.46 -1.71", "B -2.53 -1.46 1.71", "B 2.53 1.46 -1.71", "B 0.00 2.92 1.71", "B 2.53 -1.46 1.71", "B 0.00 -2.92 -1.71", "N 0.00 2.90 -1.80", "N -2.51 -1.45 -1.80", "N 0.00 -2.90 1.80", "N -2.51 1.45 1.80", "N 2.51 1.45 1.80", "N 2.52 -1.45 -1.80", "N -3.76 0.72 -1.70", "N -2.50 2.89 -1.70", "N 2.50 2.89 -1.70", "N -3.76 -0.72 1.70", "N -2.50 -2.89 1.70", "N 2.50 -2.89 1.70", "N 3.76 -0.72 1.70", "N -1.25 3.61 1.70", "N 3.76 0.72 -1.70", "N 1.25 3.61 1.70", "N 1.25 -3.61 -1.70", "N -1.25 -3.61 -1.70", "B -3.77 -0.72 -1.74", "B 1.26 3.63 -1.74", "B -1.26 3.63 -1.74", "B -3.77 0.72 1.74", "B -1.26 -3.63 1.74", "B 1.26 -3.63 1.74", "B -2.51 2.91 1.74", "B 3.77 0.72 1.74", "B 2.51 2.91 1.74", "B -2.51 -2.91 -1.74", "B 2.51 -2.91 -1.74", "B 3.77 -0.72 -1.74"], "highest_saddle": ["V 0.00 0.00 0.00", "B 0.33 0.19 2.08", "N 0.34 0.20 -2.09", "N 0.30 -1.25 1.78", "N -0.93 0.89 1.78", "N 1.53 0.89 1.66", "B 0.35 -1.29 -2.12", "B -0.94 0.95 -2.12", "B 1.62 0.94 -2.08", "B -0.97 -2.01 1.74", "B -2.23 0.17 1.74", "N -0.91 -1.97 -1.95", "N -2.16 0.20 -1.95", "N -2.20 -1.27 1.69", "B 1.58 -2.01 1.67", "B -0.95 2.38 1.67", "B -2.18 -1.26 -1.95", "N 1.59 -1.98 -2.02", "N -0.92 2.37 -2.02", "B 2.83 0.17 1.60", "B 1.56 2.37 1.60", "N 2.81 -1.27 1.60", "N 0.30 3.08 1.60", "N 2.84 0.20 -2.00", "N 1.59 2.37 -2.00", "B 2.85 -1.25 -2.00", "B 0.34 3.10 -2.00", "N -0.94 -3.43 1.62", "N -3.45 0.90 1.62", "B -0.92 -3.44 -1.89", "B -3.44 0.93 -1.89", "N 1.56 -3.43 1.59", "N -2.19 3.07 1.58", "B 1.59 -3.44 -1.93", "B -2.18 3.10 -1.93", "B -3.46 -2.00 1.59", "N -3.42 -1.97 -1.87", "N 4.05 0.90 1.52", "N 2.80 3.07 1.52", "B 0.31 -4.16 1.59", "B -3.45 2.35 1.59"]}, "warnings_in_any_run_including_those_set_aside": {"cutoff_below_recommended": "The cutoff of 420 eV is below the recommended 500 eV.", "changed_orbitals": "An atom's p, d or f electrons moved to other orbitals or atoms between two SCF runs.", "changed_spin": "The magnetic moment of an atom or the cell changed by 0.4 Bohr magnetons between two SCF runs.", "neb_electronic_states": "The barrier may be based on energies from two different electronic states.", "neb_end_point": "The first end point has a residual force of 0.739 eV/Å, so the barrier from this end point is underestimated.", "barrier_in_doubt": "Irregular forces or failed SCFs left it unclear whether the highest-energy image is a first-order saddle point.", "lost_moment": "An atom or the cell lost its initial magnetic moment."}, "run_times": ["a first look at one charge, with several r²SCAN relaxations side by side, in our DFT code (129 atoms): 378 s on 16 vCPUs (AMD EPYC).", "a stretch of the search, which is many r²SCAN relaxations and elastic bands, in our DFT code, 11 runs (129 atoms): 801 to 11,097 s each on 16 vCPUs (AMD EPYC, Intel Xeon).", "r²SCAN single point, in our DFT code, 6 runs (129 atoms): 17 to 57 s each on 16 vCPUs (AMD EPYC, Intel Xeon).", "a stretch of the search, which is many r²SCAN relaxations and elastic bands, in our DFT code (433 atoms): 4,007 s on 32 vCPUs (AMD EPYC).", "r²SCAN single point, at the higher cutoff and on the finer mesh, in our DFT code, 4 runs (433 atoms): 188 to 422 s each on 16 vCPUs (AMD EPYC).", "relaxations in r²SCAN and then in HSE06, in our DFT code (129 atoms): 153 s on 16 vCPUs (AMD EPYC).", "elastic bands in r²SCAN and then in HSE06, with their ends' relaxations, in our DFT code, 3 runs (129 atoms): 1,073 to 2,277 s each on 16 vCPUs (AMD EPYC).", "HSE06 single point, in our DFT code (129 atoms): 152 s on 16 vCPUs (AMD EPYC)."]}